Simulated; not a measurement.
{"formula": "GaVO4", "space_group": "Pnc2", "property": "refractive index and optical absorption", "method": {"name": "r²SCAN by independent particles, moved to HSE06's gap, without excitons, local fields, phonons or spin–orbit coupling", "program": "dft", "known_error": "In our tests on 54 crystals with direct gaps over 1.2 eV, it missed the refractive index measured below the gap by 3% on average, while Abbe numbers were about a quarter too high, and absorption near the edge was often only half the measured."}, "notes": ["The onsets share the error of HSE06's gap. In our tests on 25 oxides of early transition metals to which it gave 2 to 4 eV, HSE06 missed the measured gap, mostly an edge of absorption, by 0.4 eV on average, and was usually too wide.", "Coordinates of k are in the reciprocal axes of the conventional cell.", "The remaining notes are on the crystal's structure and ground state.", "In our tests on thirteen oxides of pentavalent V, the gap in r²SCAN was from 13% narrower than the measured one to 30% wider, and more often wider."], "structure": {"cell": {"a": 4.766, "b": 4.408, "c": 5.573}, "sites": [["Ga", "2a", 0, 0, 0], ["V", "2b", 0.5, 0, 0.3549], ["O", "4c", 0.1861, 0.2186, 0.2766], ["O", "4c", 0.3393, 0.7435, 0.5409]], "relaxed_in": "r²SCAN", "starting_structure": "a calculated one from the Alexandria database"}, "values": {"refractive_index_at_long_wavelengths": 2.44, "electronic_permittivity": 5.97, "refractive_index_at_589_nm": 2.59, "refractive_index_at_589_nm_by_polarisation": {"along a": 2.67, "along b": 2.72, "along c": 2.38}, "birefringence_at_long_wavelengths": 0.269, "birefringence_at_589_nm": 0.337, "abbe_number": 12, "onset_of_direct_absorption_at_1_per_μm_eV": 3.5, "onset_above_band_gap_eV": 0.09, "onset_of_direct_absorption_at_10_per_μm_eV": 3.56, "direct_absorption_at_589_nm_per_μm": 0, "efficiency_of_an_ideal_solar_cell_0.5_μm_thick_by_direct_absorption_percent": 1.2}, "ground_state": {"method": "r²SCAN", "program": "dft", "energy_above_hull_meV_per_atom": 43, "magnetic_order": "none"}, "notes_on_the_results": {"notes": ["Every transition is moved up by 1.12 eV, which makes the least direct gap 3.49 eV, as in HSE06. The band gap in HSE06 is 3.42 eV, and without phonons nothing is absorbed between the two.", "The transition across r²SCAN's least direct gap, at a point near k = (0.2, 0.29, 0), is weak: its Kane energy 2|p|²/m is 0.09 eV, as a mean over polarisations (0.00 along a, 0.28 along b and 0.00 along c). No transition at that point up to 3.0 eV higher has a mean Kane energy of 1 eV. But absorption is strong just above that gap, so the transition across the least direct gap doesn't describe the edge.", "The polarisations' onsets lie close together: their spread, from where one reaches 1 per μm to where all do, is 0.04 eV.", "Up to 10 eV, the mean ε₂, smoothed by 0.1 eV, has peaks of 5.7 at 3.8 eV, 8.3 at 4.3 eV and 6.4 at 7.6 eV.", "The remaining notes are on the crystal's structure and ground state.", "The crystal lies 43 meV per atom above another structure of this formula, one built by analogy with a form of InVO₄, in space group Cmcm."]}, "run_times": {"this_property": ["HSE06 single point with band energies (12 atoms, 80 k-points, bands at 13 k-points): 24 s on 16 vCPUs (AMD EPYC).", "r²SCAN single point with independent-particle optics (12 atoms, 150 k-points, 75-point k-mesh for the optics, 90 bands, k·p interpolation between the k-points): 41 s on 4 vCPUs (AMD EPYC).", "r²SCAN single point with independent-particle optics (12 atoms, 150 k-points, 1 k-point for the optics, 27 empty bands): 22 s on 4 vCPUs (AMD EPYC).", "Together these used 11 vCPU-minutes."]}}